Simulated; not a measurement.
{"formula": "C14H24Cu2O22", "space_group": "P-1", "property": "magnetic ground state among collinear orders", "method": {"name": "r²SCAN+rVV10", "program": "dft", "known_error": "On insulators without a U in our tests, it told rightly whether a magnet has a net moment or is an antiferromagnet in 124 of 135, missed measured ordered moments by 0.4 μB on average, and gave an order to 9 of 22 that really have none. Its competing phases and elements may have used any of our builds. Put on one zero, their energies agreed within 0.13 meV per atom in nine of ten, but about one magnetic run in fifty ended in another state."}, "notes": ["The formula unit of a net moment is CuH₁₂C₇O₁₁.", "The moments are spins alone, and a site's is that within a sphere whose radius is about 0.4 of its atom's shortest bond.", "A label such as O1 counts that element's sites, in the structure's order.", "r²SCAN binds monovalent Cu in oxides too weakly against divalent Cu and the metal, by about 0.1 eV for each Cu atom in our test against measurement. So it makes Cu₂O unstable against CuO and Cu, though the real one is stable.", "Without a U, the gap in r²SCAN+rVV10 of a compound with moments on an open d shell can be several times too narrow."], "caution": "Some of these results are doubtful; see the notes after them.", "structure": {"cell": {"a": 7.671, "b": 8.636, "c": 9.347, "alpha": 61.74, "beta": 81.61, "gamma": 67.48}, "sites": [["Cu", "2i", 0.1681, 0.1088, 0.3453], ["H", "2i", 0.0078, 0.3512, 0.7887], ["H", "2i", 0.0984, 0.6391, 0.845], ["H", "2i", 0.1332, 0.6172, 0.6802], ["H", "2i", 0.2704, 0.4208, 0.5838], ["H", "2i", 0.3014, 0.6061, 0.4569], ["H", "2i", 0.3356, 0.6581, 0.9055], ["H", "2i", 0.3599, 0.9278, 0.8973], ["H", "2i", 0.4098, 0.819, 0.5593], ["H", "2i", 0.4425, 0.4293, 0.2338], ["H", "2i", 0.4459, 0.6993, 0.1638], ["H", "2i", 0.4334, 0.2708, 0.2009], ["H", "2i", 0.5071, 0.8706, 0.3935], ["C", "2i", 0.008, 0.7824, 0.1266], ["C", "2i", 0.0576, 0.0666, 0.8114], ["C", "2i", 0.1288, 0.1237, 0.6402], ["C", "2i", 0.1474, 0.0861, 0.0145], ["C", "2i", 0.2056, 0.7512, 0.0637], ["C", "2i", 0.2199, 0.9412, 0.9455], ["C", "2i", 0.2896, 0.1688, 0.016], ["O", "2i", 0.0353, 0.6479, 0.756], ["O", "2i", 0.0751, 0.0659, 0.5589], ["O", "2i", 0.0763, 0.0169, 0.1716], ["O", "2i", 0.2367, 0.6373, 0.9866], ["O", "2i", 0.2368, 0.2136, 0.5939], ["O", "2i", 0.2841, 0.5342, 0.571], ["O", "2i", 0.3081, 0.1794, 0.1443], ["O", "2i", 0.3351, 0.6582, 0.1983], ["O", "2i", 0.379, 0.2205, 0.8918], ["O", "2i", 0.3839, 0.8751, 0.4408], ["O", "2i", 0.4825, 0.698, 0.7556]], "relaxed_in": "r²SCAN+rVV10", "starting_structure": "a measured one from the Crystallography Open Database"}, "values": {"magnetic_order": "ferromagnetic", "kind_of_order_is_decided_in_this_method": false, "net_moment_μB_per_formula_unit": 1.0, "magnetisation_T": 0.046, "site_moments_μB": {"Cu": 0.71, "O1": 0.03, "O2": 0.06, "O7": 0.05}, "list_of_orders": [{"order": "spins opposed in none of the Cu–Cu pairs at 3.87 Å, all at 5.44 Å, none at 6.65 Å and all at 7.98 Å", "energy_meV_per_magnetic_atom": -0.1}, {"order": "spins opposed in none of the Cu–Cu pairs at 3.87 Å, all at 5.44 Å, all at 6.65 Å and none at 7.98 Å", "energy_meV_per_magnetic_atom": -0.1}, {"order": "spins opposed in none of the Cu–Cu pairs at 3.87 Å, all at 5.44 Å, all at 6.65 Å and all at 7.98 Å", "energy_meV_per_magnetic_atom": -0.1}, {"order": "spins opposed in none of the Cu–Cu pairs at 3.87 Å, all at 5.44 Å, none at 6.65 Å and none at 7.98 Å", "energy_meV_per_magnetic_atom": -0.1}, {"order": "parallel spins", "energy_meV_per_magnetic_atom": 0}, {"order": "spins opposed in all of the Cu–Cu pairs at 3.87 Å, all at 5.44 Å, none at 6.65 Å and all at 7.98 Å", "energy_meV_per_magnetic_atom": 0.6}]}, "ground_state": {"method": "r²SCAN+rVV10", "program": "dft", "energy_above_hull_meV_per_atom": 133}, "notes_on_the_results": {"notes": ["By their coarse meshes of k-points, the list's energies can be several meV off.", "The lowest orders that were compared lie within 1 meV per magnetic atom of each other, so in this method the crystal would order only below about 10 K, if at all, unless other pairs of spins couple more strongly.", "The magnetic order is undecided, since the lowest states are too close to rank with confidence. One of them has opposed spins and no net moment, and the values are for another.", "No state is clearly lower than this one, of those found from 17 collinear starts. The list's distances and energies, per Cu, are from rougher runs with fewer k-points, on the structure relaxed from parallel spins. With the full k-points, and relaxed only where that promised a gain, the best other state lies 0.1 meV per Cu lower. That is so slight that parallel spins are shown by convention. The gap depends on the order: in r²SCAN+rVV10 and on the same k-points, another state, with opposed spins and no net moment, has a gap that is 0.07 eV wider. The list leaves out further states, from 0.0 up."]}}